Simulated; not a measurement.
{"formula": "BaLa2In2S7", "space_group": "Pbam", "property": "relaxed structure and ground state", "method": {"name": "r²SCAN", "program": "ABINIT 10.8.3", "in_general": "The crystal is relaxed with density functional theory in ABINIT, a plane-wave PAW code, using r²SCAN, a meta-GGA functional, with spin. DFT starts from a learned potential's guess (PET-MAD or PET-OMat) where that lies near the starting structure, and from the starting structure too where the guess goes far. A few collinear magnetic orders are tried wherever a moment survives, and the relaxation keeps the starting symmetry unless such an order lowers it. All this is at 0 K, for perfectly ordered crystals, without zero-point energy, spin–orbit coupling, a Hubbard U or long-range dispersion forces. ABINIT's PAW files are the JTH set, which was made with PBE."}, "values": {"volume_Å3_per_atom": 25.0, "density_g_per_cm3": 4.81, "formation_energy_eV_per_atom": -1.827, "band_gap_eV": 1.75, "least_direct_gap_eV": 1.75, "magnetic_order": "none"}, "structure": {"cell": {"a": 11.701, "b": 12.516, "c": 4.096}, "sites": [["Ba", "2a", 0, 0, 0], ["La", "4g", 0.1194, 0.3556, 0], ["In", "4h", 0.2087, 0.6217, 0.5], ["S", "2d", 0, 0.5, 0.5], ["S", "4g", 0.1399, 0.714, 0], ["S", "4h", 0.0864, 0.1948, 0.5], ["S", "4h", 0.2141, 0.9377, 0.5]], "relaxed_in": "r²SCAN", "starting_structure": "a calculated one from the Open Quantum Materials Database", "before_relaxation": {"space_group": "Pbam", "cell": {"a": 11.69, "b": 12.489, "c": 4.09}, "sites": [["Ba", "2a", 0, 0, 0], ["La", "4g", 0.1188, 0.3562, 0], ["In", "4h", 0.2098, 0.622, 0.5], ["S", "2d", 0, 0.5, 0.5], ["S", "4g", 0.1402, 0.7166, 0], ["S", "4h", 0.0841, 0.1959, 0.5], ["S", "4h", 0.2139, 0.9366, 0.5]]}}, "notes_on_the_results": {"notes": ["Relaxed BaLa₂In₂S₇: space group Pbam, 24 atoms in the primitive cell, 25.00 Å³ per atom, 4.81 g/cm³", "Neighbours: Ba has 10 S (4 at 3.33, 4 at 3.34 and 2 at 3.94 Å). La has 8 S at 2.90 to 3.33 Å. In has 5 S (4 at 2.47 to 2.57 and 1 at 2.88 Å). S1 has 2 In at 2.88 Å and 4 La at 3.07 Å. S2 has 2 In at 2.49 Å (111° apart), 2 La at 3.16 and 3.33 Å and 1 Ba at 3.94 Å. S3 and S4 have 1 In at 2.47 to 2.57 Å, 2 La at 2.90 to 3.01 Å and 2 Ba at 3.33 to 3.34 Å.", "Formation energy: −1.827 eV per atom, from bcc Ba (space group Im-3m), double hcp La (space group P6_3/mmc), fcc In (space group Fm-3m) and orthorhombic S₈ (space group Fddd).", "Magnetism: no moments survive from a start with parallel spins.", "Band gap (r²SCAN): 1.75 eV, direct, at Γ."]}, "run_times": {"this_calculation": ["The learned potential PET-MAD, first guess at the structure, which DFT may not use (24 atoms): 12 s on 4 vCPUs (AMD EPYC).", "ABINIT, r²SCAN single point, 2 runs (24 atoms): 8.9 min (12 k-points, spin-polarised, light settings) and 9.9 min (40 k-points) on 16 vCPUs (AMD EPYC).", "The learned potential PET-OMat, finite-difference Hessian to precondition DFT's relaxation (24 atoms): 11 s on 4 vCPUs (AMD EPYC).", "ABINIT, r²SCAN relaxation (24 atoms, 12 k-points, 3 steps): 17 min on 16 vCPUs (Intel Xeon).", "ABINIT, r²SCAN single point with band energies (24 atoms, 20 k-points, bands at 58 k-points): 36 min on 16 vCPUs (AMD EPYC).", "Together these used 19 vCPU-hours."]}}